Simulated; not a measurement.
{"formula": "Ra2PtScO6", "space_group": "Fm-3m", "property": "optical response and colour of a metal", "method": {"name": "r²SCAN", "program": "dft", "known_error": "In our tests on 21 metals, its reflectance near 633 nm missed the measured one by 4 percentage points in the median, but by 19 to 28 in copper, TiN and AuAl₂, and in an earlier test by 38 in VN."}, "notes": ["The spectrum is that of independent particles, without local fields or spin–orbit coupling. The free electrons' damping isn't calculated, but taken as 0.1 eV. The transitions between bands are smeared by 0.1 eV, and their lifetimes, which would smooth peaks and dips, are left out.", "A reflectance is a flat surface's at normal incidence, and the colour is that of its mirror reflection in daylight. They and ε are means over polarisations. The film is free-standing and has that mean ε, and the sunlight is AM1.5G. The sphere is far smaller than the wavelength, and a value for a range is a mean over photon energy. The dip is the lowest clear local minimum from 390 to 750 nm, and its place is only rough.", "These are the figures of the magnetic order that is given, and can change much with that order. The plasma energy and colour can be far off if the moments are false.", "The lowest plasmon is taken as the first energy at which ε₁ rises through zero with an ε₂ under 2, or under 5 if that zero is sharp. The strongest peak of energy loss can lie far higher.", "The remaining notes are on the crystal's structure and ground state.", "Nearly all the compounds of Ra from which the hull is built are copies of like elements' compounds, so a missing competing phase is likelier than usual.", "Without a U, r²SCAN can turn an insulating oxide or halide with moments into a metal.", "r²SCAN can give a metal moments that are too large, or that the real one lacks, and can choose the wrong order."], "caution": "The crystal's structure or ground state is in some doubt; see the notes after the results.", "values": {"unscreened_plasma_energy_of_free_electrons_eV": 1.48, "lowest_plasmon_eV": 0.75, "interband_onset_eV": null, "width_of_clear_window_above_plasmon_eV": 0.11, "reflectance_percent": {"450 nm": 16, "550 nm": 14, "633 nm": 11, "650 nm": 10}, "permittivity_at_633_nm": {"ε1": 3.9, "ε2": 0.6}, "dip_in_reflectance": {"wavelength_nm": 680, "reflectance_percent": 10}, "interband_ε2": {"0.5 eV": 2.8, "0.75 eV": 0.8, "1 eV": 1.5, "1.25 eV": 1.8, "1.5 eV": 3.6, "2 eV": 0.54, "3 eV": 0.86, "5 eV": 5.9}, "colour_CIELAB": {"L*": 44, "a*": -2, "b*": -5, "C*": 6}, "sunlight_absorbed_by_an_opaque_piece_percent": 83, "daylight_through_a_10_nm_film_percent": 89, "absorption_of_a_small_sphere_in_water_um2_per_um3": {"400 to 700 nm": 2.7, "700 to 1350 nm": 5.9}, "mean_interband_ε2_from_800_to_2500_nm": 1.9}, "structure": {"cell": {"a": 8.26}, "sites": [["Ra", "8c", 0.25, 0.25, 0.25], ["Pt", "4a", 0, 0, 0], ["Sc", "4b", 0.5, 0.5, 0.5], ["O", "24e", 0.2433, 0, 0]], "relaxed_in": "r²SCAN", "starting_structure": "a guess, made by putting other elements into another crystal's structure, with its cell estimated from like compounds, by learned potentials and a fit to DFT's volumes"}, "ground_state": {"method": "r²SCAN", "program": "dft", "energy_above_hull_meV_per_atom": 0, "magnetic_order": "ferromagnetic"}, "notes_on_the_results": {"notes": ["With the transitions between bands, the lowest plasmon lies at 0.75 eV, where the mean ε₁ rises through zero and ε₂, with the free electrons' part, is 1.3.", "Up to 8 eV, the mean ε₂ of the transitions between bands has local peaks of 4.0 at 1.4 eV, 0.91 at 2.4 eV, 5.9 at 5.0 eV and 10 at 5.9 eV. It is already over 1 at 0.3 eV, the lowest energy that is looked at, so no onset is given. But it falls under 1 higher up. Counting only energies below 5 eV, it stays there longest from 1.83 eV, and that stretch ends at 3.06 eV. It stays under 1 from the plasmon up to 0.86 eV, which is a clear window of 0.11 eV.", "Between 0.5 and 5 eV, a small sphere of it in water absorbs with its most prominent peak at 0.63 eV, where its cross-section for each volume is 34 μm² per μm³ and ε is −3.3 + 1.9i. The sphere's plasmon needs ε₁ near −3.5 and a small ε₂.", "The remaining notes are on the crystal's structure and ground state.", "The Pt ions lie on a symmetry axis and, by a rough count from the net moment, may have their d level partly filled. Uniform strains that split it led to no clearly lower state, but no run started from a Jahn–Teller distortion that alternates from ion to ion. So r²SCAN could have missed a gap that needs such a distortion, or an order of the orbitals or charges.", "Spin–orbit coupling takes the ground state's largest spin moment from 0.30 to 0.16 μB."]}, "run_times": {"this_property": ["r²SCAN single point with independent-particle optics (10 atoms, 1,024 k-points, 64 empty bands, k·p interpolation between the k-points, spin-polarised): 37 min on 4 vCPUs (Intel Xeon)."]}}